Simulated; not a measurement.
{"formula": "Mg8Ag6Al", "space_group": "R-3", "property": "optical response and colour of a metal", "method": {"name": "r²SCAN", "program": "dft", "known_error": "In our tests on 21 metals, its reflectance near 633 nm missed the measured one by 4 percentage points in the median, but by 19 to 28 in copper, TiN and AuAl₂, and in an earlier test by 38 in VN."}, "notes": ["The spectrum is that of independent particles, without local fields or spin–orbit coupling. The free electrons' damping isn't calculated, but taken as 0.1 eV. The transitions between bands are smeared by 0.1 eV, and their lifetimes, which would smooth peaks and dips, are left out.", "A reflectance is a flat surface's at normal incidence, and the colour is that of its mirror reflection in daylight. They and ε are means over polarisations. The film is free-standing and has that mean ε, and the sunlight is AM1.5G. The sphere is far smaller than the wavelength, and a value for a range is a mean over photon energy. The dip is the lowest clear local minimum from 390 to 750 nm, and its place is only rough.", "r²SCAN puts the filled d bands of Ag too high, so any transitions from them begin too low, in a true metal by some tenths of an eV.", "The lowest plasmon is taken as the first energy at which ε₁ rises through zero with an ε₂ under 2, or under 5 if that zero is sharp. The strongest peak of energy loss can lie far higher. Over 8 eV ε₁ often grazes zero, so the plasmon can be many eV wide, and another zero could have counted. Its energy hasn't been tested against measurement."], "structure": {"cell": {"a": 7.876, "c": 17.038}, "sites": [["Mg", "6c", 0, 0, 0.3337], ["Mg", "18f", 0.0007, 0.3372, 0.8825], ["Ag", "18f", 0.0002, 0.6748, 0.9513], ["Al", "3a", 0, 0, 0]], "relaxed_in": "r²SCAN", "starting_structure": "a calculated one from the Alexandria database"}, "values": {"unscreened_plasma_energy_of_free_electrons_eV": 5.38, "least_unscreened_plasma_energy_over_polarisations_eV": 5.03, "polarisation_of_plasmon_and_onset": "none, as they are those of the mean ε", "lowest_plasmon_eV": 8.86, "interband_onset_eV": null, "reflectance_percent": {"450 nm": 62, "550 nm": 65, "633 nm": 71, "650 nm": 73}, "permittivity_at_633_nm": {"ε1": -12, "ε2": 12}, "dip_in_reflectance": {"wavelength_nm": 480, "reflectance_percent": 60}, "interband_ε2": {"0.5 eV": 91, "0.75 eV": 30, "1 eV": 20, "1.25 eV": 21, "1.5 eV": 18, "2 eV": 11, "3 eV": 9.5, "5 eV": 2.4}, "plasmonic_quality_−ε1/ε2_at_633_nm": 0.99, "colour_CIELAB": {"L*": 84, "a*": 3, "b*": 3, "C*": 4}, "sunlight_absorbed_by_an_opaque_piece_percent": 26, "daylight_through_a_10_nm_film_percent": 32, "width_of_hyperbolic_range_eV": 0.0, "absorption_of_a_small_sphere_in_water_um2_per_um3": {"400 to 700 nm": 19, "700 to 1350 nm": 3.8}, "mean_interband_ε2_from_800_to_2500_nm": 29}, "ground_state": {"method": "r²SCAN", "program": "dft", "energy_above_hull_meV_per_atom": 76, "magnetic_order": "none"}, "notes_on_the_results": {"notes": ["The free electrons' plasma energy is 5.38 eV (5.5 across c and 5.0 along c). With the transitions between bands, the lowest plasmon lies at 8.86 eV, where the mean ε₁ rises through zero and ε₂, with the free electrons' part, is 0.98.", "The mean ε₂ of the transitions between bands is already over 1 at 0.3 eV, the lowest energy that is looked at, so no onset is given. A clear window, in which it stays under 1 just above the plasmon, is looked for only where the plasmon lies under 5 eV.", "At 633 nm, by axis, ε is −13 + 8.7i across c and −7.6 + 17i along c. Depending on the polarisation, it reflects 76% across c and 61% along c, a contrast of 15 points.", "The absorption of a small sphere of it in water has no strong, clear peak between 0.5 and 5 eV, but rises to 209 μm² per μm³ by 5 eV. The sphere's plasmon needs ε₁ near −3.5 and a small ε₂."]}, "run_times": {"this_property": ["r²SCAN single point with independent-particle optics (15 atoms, 6×6×6 k-mesh, 189 bands, k·p interpolation between the k-points): 40 s on 16 vCPUs (AMD EPYC)."]}}